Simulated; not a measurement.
{"formula": "YCuAsO", "space_group": "P4/nmm", "property": "relaxed structure and formation energy", "method": {"name": "r²SCAN", "program": "dft", "known_error": "On compounds other than oxides and halides in our tests, it missed measured formation enthalpies by 0.06 eV per atom and volumes by 1.6% on average. Its competing phases and elements may have used one too. Put on one zero, their energies agreed within 0.13 meV per atom in nine of ten, but about one magnetic run in fifty ended in another state."}, "notes": ["A learned potential took the relaxation's first steps, and DFT finished it. No distortion of lower symmetry was looked for, except any that an order of spins or orbitals brings, so the crystal may be unstable against one.", "The hull is built from a list of measured and predicted phases of these elements, in the same method. Most of those were relaxed by a learned potential and then loosely by DFT, which in a few left the potential's cell as it was.", "In our tests the cohesive energies of 22 transition metals missed by 0.4 eV per atom on average, and a compound carries its elements' errors in proportion.", "The states at the Fermi level are averaged over about 0.1 eV.", "Our list of phases has no other structure of this formula, so none was compared.", "r²SCAN binds monovalent Cu in oxides too weakly against divalent Cu and the metal, by about 0.1 eV for each Cu atom in our test against measurement. So it makes Cu₂O unstable against CuO and Cu, though the real one is stable."], "values": {"formation_energy_eV_per_atom": -1.902, "energy_above_hull_meV_per_atom": 23, "cohesive_energy_eV_per_atom": 5.33, "band_gap_eV": 0.0, "states_at_fermi_level_per_eV_per_atom": 0.45, "unenhanced_sommerfeld_coefficient_mJ_per_K2_per_mol_of_atoms": 1.05, "density_g_per_cm3": 6.21, "volume_Å3_per_atom": 16.26, "magnetic_order": "none", "dimensions_of_bonding": 3, "is_polar": false, "nearest_neighbours_Å": {"Y–O": 2.23, "Cu–As": 2.42}, "neighbours": {"Y": "4 O at 2.23 Å and 4 As at 3.26 Å [YO₄As₄ square antiprism; 1 more As at 3.96 Å]", "Cu": "4 As at 2.42 Å and 4 Cu at 2.75 Å [CuAs₄ tetrahedron]", "As": "4 Cu at 2.42 Å and 4 Y at 3.26 Å", "O": "4 Y at 2.23 Å"}, "shortest_distances_of_other_pairs_Å": {"Y–Y": 3.53, "Y–Cu": 3.75}, "lowest_mixture_of_other_formulas": [{"formula": "Y2CuAs3O", "space_group": "Pnma", "share_of_atoms": 0.438, "formation_energy_eV_per_atom": -1.632, "structure_is_by_analogy": true}, {"formula": "Y2O3", "space_group": "Ia-3", "share_of_atoms": 0.312, "formation_energy_eV_per_atom": -3.871, "structure_is_from": "the Materials Project"}, {"formula": "Cu", "share_of_atoms": 0.181}, {"formula": "CuAs10", "space_group": "P-1", "share_of_atoms": 0.069, "formation_energy_eV_per_atom": -0.011, "structure_is_by_analogy": true}], "energy_above_that_mixture_meV_per_atom": 23}, "structure": {"origin_choice": 2, "cell": {"a": 3.885, "c": 8.622}, "sites": [["Y", "2c", 0.25, 0.25, 0.3719], ["Cu", "2a", 0.75, 0.25, 0], ["As", "2c", 0.25, 0.25, 0.8316], ["O", "2b", 0.75, 0.25, 0.5]], "relaxed_in": "r²SCAN", "before_relaxation": {"source": "a calculated one from the Open Quantum Materials Database", "space_group": "P4/nmm", "origin_choice": 2, "cell": {"a": 3.888, "c": 8.692}, "sites": [["Y", "2c", 0.25, 0.25, 0.3712], ["Cu", "2a", 0.75, 0.25, 0], ["As", "2c", 0.25, 0.25, 0.83], ["O", "2b", 0.75, 0.25, 0.5]]}}, "notes_on_the_results": {"notes": ["Through its 4 As and 4 O, Y shares faces with 4 Y, edges with 4 Y and 4 Cu, and corners with 4 Y and 8 Cu. Through its 4 As, Cu shares edges with 4 Y and 4 Cu, and corners with 8 Y and 4 Cu (Cu–As–Cu 106°).", "The formation energy is relative to hcp Y (ferromagnetic in r²SCAN, unlike the real metal; the moments lower that metal by about 40 meV per Y atom), fcc Cu, black As (not its usual form) and O₂ molecules.", "The relaxed crystal is itself among the listed phases, one from OQMD.", "No lower state came from starting with parallel or opposed spins. The first, coarse run had moments, which died in the relaxation."]}, "run_times": {"relaxation_and_ground_state": ["The learned potential PET-MAD, first guess at the structure, which DFT may not use (8 atoms): 9 s on 4 vCPUs (Intel Xeon).", "r²SCAN single point, 8 runs: from 9 s (8 atoms, 64 k-points, spin-polarised) to 31 s (16 atoms, 128 k-points, spin-polarised, light settings) on 4 vCPUs (AMD EPYC), summing to 2.0 min.", "r²SCAN single point, 2 runs (16 atoms, 128 k-points, spin-polarised, light settings): 12 s each on 16 vCPUs (AMD EPYC).", "r²SCAN relaxation, 3 runs (8 atoms): from 11 s (648 k-points, 5 steps) to 16 s (294 k-points, spin-polarised, 7 steps) on 16 vCPUs (AMD EPYC), summing to 40 s.", "r²SCAN single point with band energies (8 atoms, 384 k-points, bands at 164 k-points): 22 s on 4 vCPUs (AMD EPYC).", "Together these used 27 vCPU-minutes."]}}